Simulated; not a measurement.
{"formula": "Mg2Mn3ScS8", "space_group": "C2/m", "property": "Bader charges", "method": {"name": "r²SCAN, with Bader's analysis of the density", "program": "our DFT code", "known_error": "In our tests on over 100 crystals, our DFT code's and VASP's mean charges of an element differed by 0.01 e in the median, and by about 0.3 e at most, in perchlorates, where our DFT code's match a calculation with all the electrons."}, "notes": ["Sites are numbered by element in the order of the structure's list, and are given only where an element's atoms differ by 0.05 e or more.", "A Bader charge is not an oxidation state: in a salt it's usually smaller, and in an alloy it also counts how the atoms share the space.", "Our own script averages the atoms' charges, and gives any maximum of the density on a bond between two like atoms of a non-metal or metalloid to those atoms.", "Electrons between the atoms, as in an electride, count as an atom's unless the density has a maximum there.", "The remaining notes are on the crystal's structure and ground state.", "r²SCAN can give a metal moments that are too large, or that the real one lacks, and can choose the wrong order."], "caution": "The crystal's structure or ground state is in some doubt; see the notes after the results.", "values": {"mean_charges_e": {"Mg": 1.68, "Mn": 1.37, "Sc": 1.89, "S": -1.17}, "charges_of_unlike_sites_e": {"S1": -1.13, "S2": -1.19, "S3": -1.18}, "mean_basin_volumes_Å3": {"Mg": 6.5, "Mn": 10.2, "Sc": 9.9, "S": 28.2}}, "structure": {"cell": {"a": 12.43, "b": 7.504, "c": 7.506, "beta": 127.13}, "sites": [["Mg", "4i", 0.376, 0, 0.6318], ["Mn", "2a", 0, 0, 0], ["Mn", "4e", 0.25, 0.25, 0], ["Sc", "2c", 0, 0, 0.5], ["S", "4i", 0.2367, 0, 0.2243], ["S", "4i", 0.2551, 0, 0.7937], ["S", "8j", 0.0114, 0.2298, 0.7651]], "relaxed_in": "r²SCAN", "starting_structure": "a calculated one from the Alexandria database"}, "ground_state": {"method": "r²SCAN", "program": "our DFT code", "energy_above_hull_meV_per_atom": 64, "magnetic_order": "ferrimagnetic"}, "notes_on_the_results": {"notes": ["The remaining notes are on the crystal's structure and ground state.", "The crystal's relaxation began in space group R-3m with 14 atoms in the primitive cell, and didn't keep that symmetry.", "Against the structure on which the magnetic orders were first compared, the lowest one's relaxation strains the crystal by up to 4.7% and shifts atoms by up to 0.12 Å.", "The ground state's bands, in r²SCAN, touch or overlap only slightly, and that functional can close a real gap."]}, "run_times": {"this_property": ["Our DFT code, r²SCAN single point with Bader charges (14 atoms, 320 k-points, spin-polarised): 55 s on 16 vCPUs (AMD EPYC)."]}}